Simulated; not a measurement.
{"formula": "K3Bi3PuS8", "space_group": "R-3m", "property": "electric field gradients and quadrupole couplings", "method": {"name": "r²SCAN+rVV10", "program": "dft", "known_error": "In our tests on 74 crystals, none a known magnet or with a U, 83 quadrupole couplings lay typically 10% from the measured ones, but small ones can be far off, and in four salts with nearly degenerate d orbitals Fe's Mössbauer splittings were mostly 1.6 to 3 times too large."}, "notes": ["The gradients are for atoms at rest. Vzz is the tensor's principal value of largest size. A coupling is the size of eQVzz/h, for the isotope's tabulated quadrupole moment Q (Stone, IAEA, INDC(NDS)-0833, 2021, and for Bi arXiv:2503.19488). A site's number counts its element's sites in the structure's order. The gradients are calculated with harder PAW data than usual, which can change the gradients at elements other than Bi by about a tenth.", "Spin–orbit coupling is left out, which can move the gradients at and beside Bi and Pu. In our tests it moved some heavy elements' by next to nothing, and Bi's in Bi₂Se₃ by over half.", "The gradients are those of the magnetic state, whose order, uneven filling of the orbitals or slight distortion can give a site a gradient or an asymmetry that the structure's symmetry forbids. Where it makes a site's atoms differ, the largest is given. An NQR line leaves out the hyperfine field of that order, which would split it.", "The remaining notes are on the crystal's structure and ground state.", "A partly filled 5f shell has several states in r²SCAN, and a calculation can end in one that is up to 0.1 eV per atom above the lowest, with another gap and another ranking of the magnetic orders.", "r²SCAN puts the filled 5f levels of plutonium too high and the empty ones too low, so the real gap may be much wider than r²SCAN's.", "r²SCAN+rVV10 can choose the wrong magnetic order, or give one to a crystal that really has none."], "caution": "Some of these results are doubtful; see the notes after them.", "structure": {"cell": {"a": 8.115, "c": 22.317}, "sites": [["K", "9d", 0.5, 0, 0.5], ["Bi", "9e", 0.5, 0, 0], ["Pu", "3a", 0, 0, 0], ["S", "6c", 0, 0, 0.2622], ["S", "18h", 0.1597, 0.8403, 0.0678]], "relaxed_in": "r²SCAN+rVV10", "starting_structure": "a calculated one from the Alexandria database"}, "values": {"sites": {"K": {"Vzz_1e21_V_per_m2": -1.57, "asymmetry": 0.26, "isotope": "39K", "quadrupole_coupling_size_MHz": 2.29, "highest_NQR_line_MHz": 1.16}, "Bi": {"Vzz_1e21_V_per_m2": 5.11, "asymmetry": 0.95, "Vzz_axis": "at right angles to c", "isotope": "209Bi", "quadrupole_coupling_size_MHz": 52.1, "highest_NQR_line_MHz": 8.02}, "Pu": {"Vzz_1e21_V_per_m2": null}, "S1": {"Vzz_1e21_V_per_m2": -0.49, "asymmetry": 0.01, "isotope": "33S", "quadrupole_coupling_size_MHz": 0.825, "highest_NQR_line_MHz": 0.413}, "S2": {"Vzz_1e21_V_per_m2": -5.83, "asymmetry": 0.16, "isotope": "33S", "quadrupole_coupling_size_MHz": 9.78, "highest_NQR_line_MHz": 4.91}}}, "ground_state": {"method": "r²SCAN+rVV10", "program": "dft", "energy_above_hull_meV_per_atom": 19, "magnetic_order": "antiferromagnetic", "kind_of_order_is_decided_in_this_method": false}, "notes_on_the_results": {"notes": ["In 10²¹ V/m², Vzz comes out as −0.62 (asymmetry 0.05) at Pu. That isn't given as a value, since the f shell may be partly filled, and this calculation can't be relied on for which of its orbitals are filled.", "By Löwdin's projections, Bi's p orbital along the axis of Vzz holds 0.68 electrons, and the two across it 0.71 each on average. These counts move charge from anions to cations, so they compare only between sites with like neighbours, and to about 0.03 electron. In our tests an imbalance of under 0.2 electron followed the gradient poorly.", "Where the asymmetry is near 1, Vzz's sign and axis say little.", "The remaining notes are on the crystal's structure and ground state.", "The ground state's moments on plutonium are the spins alone, without the orbital moments that spin–orbit coupling brings. The real moments on plutonium, and their order, may be quite different, or they may vanish.", "The magnetic order is undecided, since the lowest states are too close to rank with confidence.", "The ground state's band edges weren't searched for again with spin–orbit coupling, so its gap with that may be too wide."]}, "run_times": {"this_property": ["r²SCAN+rVV10 single point with electric field gradients (30 atoms, 64 k-points, spin-polarised, 800 eV cutoff): 15 min on 16 vCPUs (Intel Xeon).", "r²SCAN+rVV10 single point (30 atoms, 64 k-points, spin-polarised): 2.6 min on 16 vCPUs (Intel Xeon).", "Together these used 4.8 vCPU-hours."]}}